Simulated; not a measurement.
{"subject": "Diffusion of one Ge adatom on Si(100)-(2×1), with one OH and one H on each dimer, and every OH on the same side of the row", "series": ["Adatoms on Si(100)-(2×1), with one OH and one H on each dimer, and every OH on the same side of the row, in which the adatom changes"], "substrate": "The cell has H₂₄O₄Si₅₆ and one adatom, in 10.87 × 10.87 Å at 90°, and is 26.5 Å high. The slab was cut from the bulk crystal, with 7 atomic layers and an H-capped back. The lowest 2 layers and their H are held. The best arrangements from annealing with the learned potential PET-MAD-S were at most 0.01 eV lower in DFT. Its lattice constants are r²SCAN+rVV10's. The clean slab was relaxed in each semilocal method, also from one random shake, which found nothing lower by over 0.02 eV.", "method": {"r²SCAN+rVV10": "Plane-wave PAW in the DFT code, with a cutoff of 570 eV (the middle of a smooth one), 2 × 2 k-points shifted off Γ, Gaussian smearing of 0.01 eV extrapolated to zero, and a dipole correction. Spin is collinear, with a free moment. Each site and saddle is converged to 0.03 eV/Å on DFT's own forces, and each saddle's DFT curvature along its path is negative or nearly zero, unless a doubt says otherwise. Forces had an SCF tolerance of 1e-6 eV an atom, which is looser than the default. Each energy had the default, and the program's search for lower electronic states.", "rev-vdW-DF2": "Converged in the same way in the same cell, with a cutoff of 510 eV. Its points began at r²SCAN+rVV10's, and it had no search of its own for other sites or paths.", "PBEsol": "Converged in the same way in the same cell, with a cutoff of 510 eV. Its points began at r²SCAN+rVV10's, and it had no search of its own for other sites or paths.", "HSE06+D3(BJ)": "Single points on r²SCAN+rVV10's structures, at 510 eV, with the search for lower electronic states. D3 has its published weights, under which its coefficients can jump along a path, so the barriers are HSE06's without it. Only each route's highest saddle was repeated.", "search": "The learned potential PET-MAD-S v1.6.0, corrected to this case's 564 r²SCAN+rVV10 points, proposed the structures. From 25 unlike places it found 40 sites and traced 204 paths between sites. Exchange with the surface's atoms isn't covered. Every energy here is DFT's, but which sites a saddle joins, and the stability of each point in other directions, rest on that corrected potential. Two uncorrected potentials also relaxed starts on and between the surface's caps. DFT tried 4 proposals of theirs, which gave a site under the lowest until then. Routes that stop at a minimum beneath the surface weren't sought.", "left_out": "The energies have no zero-point or thermal part, and no spin–orbit coupling. The cell is neutral, and the surface has no defects but those named."}, "known_errors": ["Against 87 measured barriers on flat faces, mostly of metals, r²SCAN+rVV10's median error is 26% (0.08 eV), more often too high than too low, which misses our mark of 20%. Between cases that share an adatom or a substrate and differ by over 0.1 eV, it has the right order in 169 of 186 pairs, with a mean error of 47% of the mean difference. The measurements have errors too, and those of different laboratories sometimes differ severalfold. Only 9 of them aren't on metals (Ge(001), Si(001), TiO2(110), graphene), and there the median error is 31% (0.09 eV), or 26% in PBEsol.", "Against 26 measured adsorption energies of metal atoms, nearly all on metals, r²SCAN+rVV10's median error is 26% (0.53 eV; always guessing the measured median gives 15%), and it binds too strongly in 21. That misses our mark of 10%.", "A harder search from other starts, begun on another potential, was made for 19 random cases of this sort (4 slower ones, on the less symmetric faces above all, had not ended, and may do worse). It changed 1 of 18 barriers by over 0.03 eV (+0.12 eV), and 3 more had a value in only one of the searches. Rearranged structures are only met by chance, and it met one over 0.1 eV below the usual search's lowest in 4 of those cases. In one its lowest site was 0.1 eV (3%) lower.", "Thicker or wider slabs of this sort weren't tried with an adatom."], "meanings": "An adsorption energy is from the clean slab and the free atom, and is negative where the atom binds. A barrier for hopping is the highest saddle on the lowest route that was found from the adatom's lowest site to a copy of it, less that site's energy. A structure counts as rearranged, and not as a site, if an atom of the slab has left its place, or if the adatom lies over 2 Å below where it would touch the slab from above (by covalent radii). The capping O isn't counted in that height, so a site may lie between the caps or under them. At a site no such O has come off the slab. Hydrogen isn't counted in that height, and at a site the hydrogens may have turned, and one may have left its atom, by up to 4.2 Å.", "doubts": ["Some of these results are doubtful; see the notes after them."], "energies_eV": {"adsorption energy": {"r²SCAN+rVV10": -2.777, "rev-vdW-DF2": -2.797, "PBEsol": -2.898, "HSE06+D3(BJ)": -2.729}, "adsorption energy in the rearranged structure": {"r²SCAN+rVV10": -3.483}}, "not_found": ["r²SCAN+rVV10 has no barrier for hopping in the easiest direction, as its search ended with no route whose site and highest saddle it had both matched to converged ones."], "agreement_between_methods": ["The adsorption energy spans 0.169 eV among these 4 methods, or 6% of their mean size.", "They agree on the sign of each energy that more than one of them gives."], "sites_and_saddles_in_r²SCAN+rVV10": {"lowest site": {"nearest_neighbours_A": "1 H at 1.62, 1 O at 1.84", "height_over_the_clean_slab's_outermost_atom_A": 0.1, "most_displaced_atom_of_the_slab_but_any_H_that_keeps_its_bond": "H, by 2.47 Å, with its neighbours 1 Ge at 1.62 Å", "adatom's_Hirshfeld_moment_muB": 0.0, "highest_filled_and_lowest_empty_level_at_the_sampled_k_points_from_the_vacuum_eV": {"r²SCAN+rVV10": [-4.96, -3.43], "HSE06+D3(BJ)": [-5.24, -3.26]}, "atoms_around_the_adatom_A": "Ge 0.00 0.00 0.00; H -0.34 0.62 -1.45; O -0.07 -1.75 -0.57; O 2.11 0.48 -0.63; H 2.69 0.74 0.09; Si 0.17 -2.34 -2.08; H -3.23 0.96 -0.72; Si 2.80 0.26 -2.19; Si 1.03 -0.63 -3.45; H -0.53 3.68 -0.71"}, "rearranged structure": {"energy_over_the_lowest_site_eV": -0.706, "nearest_neighbours_A": "1 H at 1.51, 1 H at 1.53, 1 O at 1.78, 1 O at 1.79", "height_over_the_clean_slab's_outermost_atom_A": -0.0, "most_displaced_atom_of_the_slab_but_any_H_that_keeps_its_bond": "H, by 3.42 Å, with its neighbours 1 Ge at 1.53 Å", "adatom's_Bader_charge_e": 1.94, "adatom's_Hirshfeld_moment_muB": 0.0, "highest_filled_and_lowest_empty_level_at_the_sampled_k_points_from_the_vacuum_eV": {"r²SCAN+rVV10": [-4.93, -3.39]}, "atoms_around_the_adatom_A": "Ge 0.00 0.00 0.00; H -0.01 0.01 1.51; H -0.95 0.95 -0.73; O -0.41 -1.66 -0.49; O 1.66 0.43 -0.49; Si 2.29 0.27 -2.02; Si -0.27 -2.30 -2.01; Si 0.59 -0.61 -3.40; H -1.01 3.70 -0.62; H -3.72 1.00 -0.62"}}, "clean_surface": {"band_edges_on_a_Γ_centred_2x2_mesh_from_the_vacuum_eV": {"r²SCAN+rVV10": [-4.86, -3.55], "HSE06+D3(BJ)": [-5.15, -3.41]}, "the_same_at_the_k_points_of_the_adatom's_runs,_which_can_miss_the_edges": {"r²SCAN+rVV10": [-4.92, -3.38], "HSE06+D3(BJ)": [-5.21, -3.23]}}, "free_atom": {"moment_muB": {"r²SCAN+rVV10": 2.0, "rev-vdW-DF2": 2.0, "PBEsol": 2.0, "HSE06+D3(BJ)": 2.0}}, "notes_on_the_results": {"doubts": ["The search in r²SCAN+rVV10 stopped at its limit of paths or time, with rival routes untraced, so a barrier may be too high.", "The search met a structure in which the atom has gone beneath the surface, or displaced or reacted with its atoms, and which is 0.71 eV lower in r²SCAN+rVV10. So any barriers are those of a metastable adatom, and the barrier to that structure, which wasn't calculated, may be lower.", "At the lowest site one O–H bond has gone from 0.96 to 2.55 Å, with that H 1.62 Å from the adatom. So the adsorption energy includes a partial or whole reaction with the surface, and a hop may break and remake such bonds.", "At the rearranged structure an atom far from the adatom has moved by 0.4 Å, so its energy probably depends on the cell's size."]}, "run_times": ["r²SCAN+rVV10 relaxation of a clean slab (84 atoms): 84 s on 16 vCPUs (AMD EPYC).", "search for sites and paths on the learned potential PET-MAD-S v1.6.0 (85 atoms): 4,030 s on 8 vCPUs (AMD EPYC).", "r²SCAN+rVV10 single points that steer the search in the DFT code, 84 runs (85 atoms): 72 to 527 s each on 16 vCPUs (AMD EPYC, AMD EPYC 9755, Intel Xeon, Intel Xeon 6975P-C).", "search for sites and paths on the learned potential PET-MAD-S v1.6.0, corrected to the DFT points so far, 18 runs (85 atoms): 2,511 to 9,662 s each on 16 vCPUs (AMD EPYC, Intel Xeon).", "r²SCAN+rVV10 points that settle a minimum, and its search for lower states, in the DFT code, 8 runs (85 atoms): 186 to 1,211 s each on 16 vCPUs (AMD EPYC, Intel Xeon).", "r²SCAN+rVV10 points that settle a saddle, and its search for lower states, in the DFT code, 12 runs (85 atoms): 145 to 1,732 s each on 16 vCPUs (AMD EPYC, Intel Xeon).", "search for sites between the caps, on the learned potential PET-MAD-S v1.6.0 (85 atoms): 247 s on 16 vCPUs (AMD EPYC).", "search for sites between the caps, on the learned potential PET-OMat-S v1.0.0 (85 atoms): 206 s on 16 vCPUs (Intel Xeon).", "r²SCAN+rVV10 single points that steer the search in the DFT code, 95 runs (85 atoms): 11 to 34 s each on one H100.", "r²SCAN+rVV10 points that settle a saddle, and its search for lower states, in the DFT code, 25 runs (85 atoms): 27 to 85 s each on one H100.", "r²SCAN+rVV10 points that settle a minimum, and its search for lower states, in the DFT code, 6 runs (85 atoms): 35 to 77 s each on one H100.", "r²SCAN+rVV10 single point of a clean slab, with the search for lower states, in the DFT code (84 atoms): 50 s on 16 vCPUs (AMD EPYC).", "r²SCAN+rVV10 states of a free atom in the DFT code (1 atoms): 449 s on 8 vCPUs (Intel Xeon).", "r²SCAN+rVV10 single point of a clean slab, for its band edges, in the DFT code (84 atoms): 11 s on one H200.", "rev-vdW-DF2 relaxation of a clean slab, 2 runs (84 atoms): 27 to 84 s each on 16 vCPUs (AMD EPYC).", "rev-vdW-DF2 points that settle a minimum, and its search for lower states, in the DFT code, 2 runs (85 atoms): 60 to 61 s each on one H100.", "PBEsol relaxation of a clean slab, 2 runs (84 atoms): 25 to 59 s each on 16 vCPUs (AMD EPYC, Intel Xeon).", "PBEsol points that settle a minimum, and its search for lower states, in the DFT code, 2 runs (85 atoms): 54 to 66 s each on one H100.", "rev-vdW-DF2 single point of a clean slab, with the search for lower states, in the DFT code (84 atoms): 55 s on 16 vCPUs (AMD EPYC).", "rev-vdW-DF2 states of a free atom in the DFT code (1 atoms): 90 s on 8 vCPUs (AMD EPYC).", "PBEsol single point of a clean slab, with the search for lower states, in the DFT code (84 atoms): 62 s on 16 vCPUs (AMD EPYC).", "PBEsol states of a free atom in the DFT code (1 atoms): 46 s on 8 vCPUs (AMD EPYC).", "HSE06+D3(BJ) single point of a clean slab, with the search for lower states, in the DFT code (84 atoms): 31 s on one H100.", "HSE06+D3(BJ) states of a free atom in the DFT code (1 atoms): 131 s on 8 vCPUs (Intel Xeon).", "HSE06+D3(BJ) single point of a clean slab, for its band edges, in the DFT code (84 atoms): 13 s on one H100.", "HSE06+D3(BJ) single points, with the search for lower states, in the DFT code (85 atoms): 23 s on one H100."]}